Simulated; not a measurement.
{"formula": "Sc6As2P3Se", "space_group": "C2/m", "property": "electric field gradients and quadrupole couplings", "method": {"name": "r²SCAN", "program": "dft", "known_error": "In our tests on 74 crystals, 83 quadrupole couplings of various elements lay typically 10% from the measured ones, and within 25% four times in five, though small ones can be far off."}, "notes": ["The gradients are for atoms at rest. Vzz is the tensor's principal value of largest size. A coupling is the size of eQVzz/h, for the isotope's tabulated quadrupole moment Q (Stone, IAEA, INDC(NDS)-0833, 2021). A site's number counts its element's sites in the structure's order."], "caution": "Some of these results are doubtful; see the notes after them.", "values": {"sites": {"Sc1": {"Vzz_1e21_V_per_m2": 0.09, "asymmetry": 0.18, "isotope": "45Sc", "quadrupole_coupling_size_MHz": 0.466, "highest_NQR_line_MHz": 0.099}, "Sc2": {"Vzz_1e21_V_per_m2": 1.31, "asymmetry": 0.01, "isotope": "45Sc", "quadrupole_coupling_size_MHz": 6.97, "highest_NQR_line_MHz": 1.49}, "Sc3": {"Vzz_1e21_V_per_m2": -1.47, "asymmetry": 0.13, "isotope": "45Sc", "quadrupole_coupling_size_MHz": 7.82, "highest_NQR_line_MHz": 1.67}, "As": {"Vzz_1e21_V_per_m2": 0.26, "asymmetry": 0.33, "Vzz_axis": "at 29° to its shortest bond (to Sc)", "isotope": "75As", "quadrupole_coupling_size_MHz": 1.95, "highest_NQR_line_MHz": 0.994}, "P1": {"Vzz_1e21_V_per_m2": 0.46, "asymmetry": 0.11}, "P2": {"Vzz_1e21_V_per_m2": -0.24, "asymmetry": 0.54}, "Se": {"Vzz_1e21_V_per_m2": -1.32, "asymmetry": 0.7}}}, "structure": {"cell": {"a": 16.627, "b": 3.809, "c": 7.638, "beta": 103.42}, "sites": [["Sc", "4i", 0.1654, 0, 0.0873], ["Sc", "4i", 0.171, 0, 0.5805], ["Sc", "4i", 0.4983, 0, 0.7626], ["As", "4i", 0.3339, 0, 0.1681], ["P", "2a", 0, 0, 0], ["P", "4i", 0.3345, 0, 0.6664], ["Se", "2c", 0, 0, 0.5]], "relaxed_in": "r²SCAN", "starting_structure": "a calculated one from the Alexandria database"}, "ground_state": {"method": "r²SCAN", "program": "dft", "energy_above_hull_meV_per_atom": 3, "magnetic_order": "none"}, "notes_on_the_results": {"notes": ["At As, a coarser mesh of k-points changes the gradient by 8%.", "By Löwdin's projections, As's p orbital along the axis of Vzz holds 1.38 electrons, and the two across it 1.39 each on average. These counts move charge from anions to cations, so they compare only between sites with like neighbours, and to about 0.03 electron. In our tests an imbalance of under 0.2 electron followed the gradient poorly.", "At Sc1, Sc2, Sc3, P1, P2 and Se, a coarser mesh of k-points may change the gradient by up to a quarter, or by 0.04 × 10²¹ V/m² where it is small."]}, "run_times": {"this_property": ["r²SCAN single point with electric field gradients, 2 runs (12 atoms): 15 s (450 k-points) and 24 s (972 k-points) on 16 vCPUs (AMD EPYC).", "r²SCAN single point (12 atoms, 450 k-points): 21 s on 16 vCPUs (AMD EPYC).", "Together these used 16 vCPU-minutes."]}}